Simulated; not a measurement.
{"formula": "Ba3AgU2S9", "space_group": "P3m1", "property": "relaxed structure and formation energy", "method": {"name": "r²SCAN+rVV10", "program": "dft", "known_error": "On compounds of Pa to Cm in our tests, with or without rVV10, it missed over 50 measured formation enthalpies by 0.07 to 0.08 eV per atom and 147 volumes by 2.2% on average. Its competing phases and elements may have used any of our builds. Put on one zero, their energies agreed within 0.13 meV per atom in nine of ten, but about one magnetic run in fifty ended in another state."}, "notes": ["A learned potential took the relaxation's first steps, and DFT finished it. No distortion of lower symmetry was looked for, except any that an order of spins or orbitals brings, so the crystal may be unstable against one.", "In our tests the cohesive energies of 22 transition metals missed by 0.4 eV per atom on average, and a compound carries its elements' errors in proportion.", "In our tests the cohesive energies of Th to Cm missed by up to 1 eV per atom.", "A label such as Ba1 counts that element's sites, in the structure's order.", "A partly filled 5f shell has several states in r²SCAN, and a calculation can end in one that is up to 0.1 eV per atom above the lowest, with another gap and another ranking of the magnetic orders. An order of the 5f electrons can distort a crystal far more here than it really does: in our tests it strained a cubic one by 3.5%.", "The moments on uranium are the spins alone, without the orbital moment, which opposes the spin and is usually as large or larger. The real moments on uranium, and their order, may be quite different, or they may vanish.", "Uranium has no stable isotope, so this crystal is radioactive.", "Its gap is called direct or indirect in the zone of the magnetic cell, which is twice as large as the crystal's primitive cell and folds its bands. r²SCAN puts the filled 5f levels of uranium too high and the empty ones too low, so the real gap may be much wider than r²SCAN's.", "r²SCAN+rVV10 can choose the wrong magnetic order, or give one to a crystal that really has none."], "structure": {"cell": {"a": 7.197, "c": 8.921}, "sites": [["Ag", "1a", 0, 0, 0], ["Ba", "1a", 0, 0, 0.4772], ["Ba", "1b", "1/3", "2/3", 0.1526], ["Ba", "1c", "2/3", "1/3", 0.8604], ["U", "1b", "1/3", "2/3", 0.6796], ["U", "1c", "2/3", "1/3", 0.3286], ["S", "3d", 0.169, 0.831, 0.8335], ["S", "3d", 0.4986, 0.5014, 0.5065], ["S", "3d", 0.8335, 0.1665, 0.1717]], "relaxed_in": "r²SCAN+rVV10", "before_relaxation": {"source": "a calculated one from the Alexandria database", "space_group": "P-3m1", "cell": {"a": 7.26, "c": 9}, "sites": [["Ag", "1a", 0, 0, 0], ["Ba", "1b", 0, 0, 0.5], ["Ba", "2d", "1/3", "2/3", 0.1429], ["U", "2d", "1/3", "2/3", 0.6738], ["S", "3f", 0.5, 0, 0.5], ["S", "6i", 0.1686, 0.8314, 0.8289]]}}, "values": {"formation_energy_eV_per_atom": -1.736, "cohesive_energy_eV_per_atom": 5.04, "band_gap_eV": 0.62, "gap_is_direct": true, "least_direct_gap_eV": 0.62, "density_g_per_cm3": 5.33, "volume_Å3_per_atom": 26.68, "magnetic_order": "antiferromagnetic", "kind_of_order_is_decided_in_this_method": true, "net_moment_μB_per_formula_unit": 0.0, "dimensions_of_bonding": 3, "is_polar": true, "nearest_neighbours_Å": {"U–S": 2.47, "Ag–S": 2.58, "Ba–S": 3.43}, "neighbours": {"Ag": "6 S at 2.58 Å [AgS₆ octahedron]", "Ba1, Ba2 and Ba3": "12 S at 3.43 to 3.81 Å [BaS₁₂ cuboctahedron]", "U1": "6 S (3 at 2.47 and 3 at 2.57 Å) [US₆ octahedron]", "U2": "6 S (3 at 2.51 and 3 at 2.63 Å) [US₆ octahedron]", "S1 and S3": "1 U at 2.47 to 2.51 Å, 1 Ag at 2.58 Å and 4 Ba at 3.43 to 3.81 Å", "S2": "2 U at 2.57 and 2.63 Å (180° apart) and 4 Ba (2 at 3.61, 1 at 3.77 and 1 at 3.79 Å)"}}, "notes_on_the_results": {"notes": ["The crystal's relaxation began in space group P-3m1 with 15 atoms in the primitive cell, and didn't keep that symmetry.", "Through its 6 S, Ag shares faces with 8 Ba, and corners with 6 U. Through its 12 S, Ba1 shares faces with 2 Ag, 6 Ba and 6 U, and corners with 12 Ba. Through their 12 S, Ba2 and Ba3 each share faces with 3 Ag, 6 Ba and 5 U, and corners with 12 Ba. Through its 6 S, each U shares faces with 8 Ba, and corners with 3 Ag and 3 U (U–S–U 180°).", "The formation energy is relative to fcc Ag, bcc Ba, α-U and orthorhombic S₈.", "No energy above the hull was calculated in this method.", "The f electrons can settle in several states here, and a plain start needn't reach the lowest. So after a first relaxation and search of the magnetic orders, the DFT code searched for it, on coarse settings and with no symmetry imposed. The r²SCAN+rVV10 structure and order were then found again, starting from that search's orbitals. A lower state may still exist, as in a larger cell. Each search of the orbitals was also tried with a negligible U, of 10⁻⁶ eV, which can change where it ends. The crystal isn't compared with competing phases, since their orbitals weren't searched in that way. The ground state wasn't run with spin–orbit coupling, since such a run can't be started from chosen orbitals here."]}, "run_times": {"relaxation_and_ground_state": ["The learned potential PET-OMat, first guess at the structure, which DFT may not use (15 atoms): 6 s on 4 vCPUs (AMD EPYC).", "r²SCAN+rVV10 single point, 4 runs (15 atoms): from 18 s (100 k-points, light settings) to 39 s (36 k-points, spin-polarised, light settings) on 4 vCPUs (Intel Xeon), summing to 99 s.", "r²SCAN+rVV10 single point, 15 runs (spin-polarised): from 7 s (15 atoms, 36 k-points, light settings) to 88 s (30 atoms, 72 k-points, light settings) on 16 vCPUs, summing to 7.5 min.", "r²SCAN+rVV10 relaxation (15 atoms, 135 k-points, spin-polarised, 6 steps): 66 s on 16 vCPUs (AMD EPYC).", "r²SCAN+rVV10 relaxation (15 atoms, 4×4×4 k-mesh, spin-polarised, 9 steps): 8.3 min on 8 vCPUs (Intel Xeon).", "r²SCAN+rVV10 search for the lowest filling of the orbitals, 2 runs (15 atoms, 9 k-points, spin-polarised, light settings): 58 s to 2.8 min each on 8 vCPUs (Intel Xeon).", "r²SCAN+rVV10 search for the lowest filling of the orbitals, 4 runs (spin-polarised, light settings): from 37 s (15 atoms, 9 k-points) to 8.9 min (30 atoms, 4 k-points) on 4 vCPUs (Intel Xeon), summing to 16 min.", "r²SCAN+rVV10 single point, 3 runs (15 atoms, spin-polarised): from 97 s (36 k-points) to 6.9 min (144 k-points) on 8 vCPUs (Intel Xeon), summing to 15 min.", "r²SCAN+rVV10 single point, 10 runs: from 25 s (15 atoms, 36 k-points, light settings) to 94 min (30 atoms, 72 k-points, spin-polarised) on 4 vCPUs (Intel Xeon), summing to 2.3 h.", "r²SCAN+rVV10 single point with band energies, 2 runs (30 atoms, 72 k-points, spin-polarised): 20 min (bands at 41 k-points) and 22 min (bands at 75 k-points) on 16 vCPUs (Intel Xeon).", "Together these used 28 vCPU-hours."]}}